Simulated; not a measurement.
{"formula": "LaTaVGe2", "space_group": "I-4m2", "property": "relaxed structure and formation energy", "method": {"name": "r²SCAN", "program": "dft", "known_error": "On magnetic metals in our tests, it missed measured formation enthalpies by 0.08 eV per atom and volumes by 2% on average. Its competing phases and elements may have used any of our builds. Put on one zero, their energies agreed within 0.13 meV per atom in nine of ten, but about one magnetic run in fifty ended in another state."}, "notes": ["A learned potential took the relaxation's first steps, and DFT finished it. No distortion of lower symmetry was looked for, except any that an order of spins or orbitals brings, so the crystal may be unstable against one.", "The values with spin–orbit coupling rest on a further run, with no atom moved and the spins started along c. All the others leave it out.", "The hull is built from a list of measured and predicted phases of these elements, in the same method. Most of those were relaxed by a learned potential and then loosely by DFT, which in a few left the potential's cell as it was.", "In our tests the cohesive energies of 22 transition metals missed by 0.4 eV per atom on average, and a compound carries its elements' errors in proportion.", "The states at the Fermi level are averaged over about 0.1 eV.", "Our list of phases has no other structure of this formula, so none was compared."], "caution": "Some of these results are doubtful; see the notes after them.", "structure": {"cell": {"a": 4.081, "c": 12.009}, "sites": [["La", "2a", 0, 0, 0], ["Ta", "2c", 0, 0.5, 0.25], ["V", "2d", 0, 0.5, 0.75], ["Ge", "4e", 0, 0, 0.3872]], "relaxed_in": "r²SCAN", "before_relaxation": {"source": "a calculated one from the Alexandria database", "space_group": "I-4m2", "cell": {"a": 4.056, "c": 12.116}, "sites": [["La", "2a", 0, 0, 0], ["Ta", "2c", 0, 0.5, 0.25], ["V", "2d", 0, 0.5, 0.75], ["Ge", "4e", 0, 0, 0.3889]]}}, "values": {"formation_energy_eV_per_atom": -0.571, "energy_above_hull_meV_per_atom": 90, "cohesive_energy_eV_per_atom": 5.43, "band_gap_eV": 0.0, "states_at_fermi_level_per_eV_per_atom": 0.47, "unenhanced_sommerfeld_coefficient_mJ_per_K2_per_mol_of_atoms": 1.1, "density_g_per_cm3": 8.57, "volume_Å3_per_atom": 20.0, "magnetic_order": "antiferromagnetic", "kind_of_order_is_decided_in_this_method": true, "net_moment_μB_per_formula_unit": 0.0, "formation_energy_with_spin_orbit_eV_per_atom": -0.572, "band_gap_with_spin_orbit_eV": 0.0, "states_at_fermi_level_with_spin_orbit_per_eV_per_atom": 0.45, "dimensions_of_bonding": 3, "is_polar": false, "nearest_neighbours_Å": {"Ta–Ge": 2.62, "V–Ge": 2.62, "La–Ge": 3.19}, "neighbours": {"La": "8 Ge at 3.19 Å, 4 Ta at 3.63 Å and 4 V at 3.63 Å", "Ta": "4 Ge at 2.62 Å, 4 V at 2.89 Å and 4 La at 3.63 Å", "V": "4 Ge at 2.62 Å, 4 Ta at 2.89 Å and 4 La at 3.63 Å", "Ge": "2 Ta at 2.62 Å, 2 V at 2.62 Å, 1 Ge at 2.71 Å and 4 La at 3.19 Å"}, "lowest_mixture_of_other_formulas": [{"formula": "TaVGe", "space_group": "Pnma", "share_of_atoms": 0.6, "formation_energy_eV_per_atom": -0.473, "structure_is_by_analogy": true}, {"formula": "LaGe", "space_group": "Cmcm", "share_of_atoms": 0.4, "formation_energy_eV_per_atom": -0.942, "structure_is_from": "the Materials Project"}], "energy_above_that_mixture_meV_per_atom": 90}, "notes_on_the_results": {"notes": ["The formation energy is relative to double hcp La, bcc Ta, bcc V and diamond Ge.", "Only some starts reach its moments, and DFT often gives such a metal moments that the real one lacks, so this one's may not be real."]}, "run_times": {"relaxation_and_ground_state": ["The learned potential PET-OMat, first guess at the structure, which DFT may not use (5 atoms): 8 s on 4 vCPUs (Intel Xeon).", "r²SCAN single point, 10 runs: from 5 s (5 atoms, 512 k-points, light settings) to 52 s (10 atoms, 256 k-points, spin-polarised, light settings) on 4 vCPUs (AMD EPYC), summing to 3.3 min.", "r²SCAN single point, 2 runs (10 atoms, spin-polarised): 15 s (432 k-points) and 19 s (288 k-points, light settings) on 16 vCPUs (AMD EPYC).", "r²SCAN relaxation, 4 runs (5 atoms, 400 k-points, spin-polarised, 5 steps): 17 to 27 s each on 4 vCPUs (AMD EPYC), summing to 95 s.", "r²SCAN relaxation (10 atoms, 200 k-points, spin-polarised, 5 steps): 37 s on 16 vCPUs (AMD EPYC).", "r²SCAN single point with band energies (10 atoms, 432 k-points, bands at 179 k-points, spin-polarised): 41 s on 16 vCPUs (AMD EPYC).", "r²SCAN single point with density of states (10 atoms, 90 k-points, 720-point k-mesh for the density of states, spin-polarised): 24 s on 16 vCPUs (AMD EPYC).", "r²SCAN+SOC single point with density of states (10 atoms, 90 k-points, 720-point k-mesh for the density of states): 52 s on 16 vCPUs (AMD EPYC).", "Together these used 70 vCPU-minutes."]}}